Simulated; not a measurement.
{"formula": "FeF2", "space_group": "Pbcn", "property": "altermagnetism and spin splitting", "method": {"name": "r²SCAN+U (U = 2.5 eV on Fe)", "program": "dft", "known_error": "Its classing of a given order agreed with a second analysis for all 137 antiferromagnets in our tests, and r²SCAN overstated the largest splitting by 40% in the one metal that we set against photoemission (Yang et al., arXiv:2405.12575)."}, "notes": ["The remaining notes are on the crystal's structure and ground state.", "In our tests on five chlorides and bromides, the gap in r²SCAN with a U was up to 1.5 eV too narrow. We have tested no fluoride, whose gap may be several eV too narrow.", "r²SCAN+U can choose the wrong magnetic order, or give one to a crystal that really has none."], "caution": "The crystal's structure or ground state is in some doubt; see the notes after the results.", "values": {"is_altermagnet": true, "largest_spin_moment_within_a_sphere_μB": 3.47, "wave_type": "d", "mean_splitting_in_the_top_1_eV_of_filled_states_eV": 0.015, "mean_splitting_in_the_bottom_1_eV_of_empty_states_eV": 0.01, "largest_splitting_in_those_filled_states_eV": 0.067, "is_clearly_below_other_sorts_of_order": true, "best_other_order_less_best_altermagnet_meV_per_magnetic_atom": 4.1}, "measured": ["Measured on FeF2 (rutile, P42/mnm): ordered moment 4.05 μB (powder, for Fe, neutron diffraction).", "Measured on FeF2 (P42/mnm): ordered moment 4 μB (for Fe, 23 K).", "Measured on FeF2 (P42/mnm): ordered moment 4.05 μB (for Fe, at a low temperature)."], "structure": {"cell": {"a": 4.819, "b": 5.621, "c": 5.411}, "sites": [["Fe", "4c", 0, 0.1556, 0.25], ["F", "8d", 0.2281, 0.1189, 0.5836]], "relaxed_in": "r²SCAN+U (U = 2.5 eV on Fe)", "starting_structure": "a calculated one from the Alexandria database"}, "ground_state": {"method": "r²SCAN+U", "program": "dft", "energy_above_hull_meV_per_atom": 24, "magnetic_order": "antiferromagnetic"}, "notes_on_the_results": {"notes": ["In the calculated order, spins are parallel out to 3.22 Å, and opposed in all of the Fe–Fe pairs at 3.70 Å and in all at 3.78 Å. The real crystal's pattern can be another.", "It is an altermagnet, of d-wave type. No translation or inversion takes one spin's atoms to the other's, but a twofold screw rotation does. So the two spins' bands are split, with a sign that changes across two surfaces through Γ. Of the orders that were searched, the best that isn't an altermagnet lies 4.1 meV per Fe higher. That compares the best order of each sort on the structure and k-points of the search's rougher runs, and so leaves out what each gains by relaxing. An order that alternates from cell to cell is no altermagnet. For each of the 7 distinct ways to double the cell, the one that is most like this order was also run, with no atom moved from this order's own relaxed structure. The lowest of those, which alternates across the (001) planes, lies 4.1 meV per Fe higher. The energy that is given for the best other order counts the lowest of the doubled cells too.", "The splittings leave out spin–orbit coupling, and are between each band and the same band of the other spin at its k-point. A mean splitting is over a mesh of 1,009 k-points that is skewed to keep off the planes where symmetry allows no splitting. The largest splitting found in the top 1 eV of the filled states is 0.067 eV, between −0.17 and −0.10 eV from the valence top, at a point near k = (0.25, 0.46, 0.32). Bands are paired in order of energy, which understates a splitting where they cross. Here k is in the reciprocal axes of the conventional cell.", "The remaining notes are on the crystal's structure and ground state.", "The crystal lies 24 meV per atom above another structure of this formula, a measured one (COD 9007536) in space group P4_2/mnm."]}, "run_times": {"this_property": ["r²SCAN+U single point with band energies (12 atoms, 250 k-points, bands at 504 k-points, spin-polarised): 24 s on 16 vCPUs (AMD EPYC).", "r²SCAN+U single point (12 atoms, 128 k-points, spin-polarised): 24 s on 4 vCPUs (AMD EPYC).", "r²SCAN+U single point, 7 runs (24 atoms, spin-polarised): from 9 s (64 k-points) to 23 s (4×4×4 k-mesh) on 16 vCPUs (AMD EPYC), summing to 2.0 min.", "Together these used 41 vCPU-minutes."]}}